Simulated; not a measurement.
{"molecule": "AsH2", "what": "The cross section and rate for the ionisation of arsenic dihydride by electrons, with its polarisability, in the gas", "formula": "H2As", "about": "Each species is calculated as one molecule in vacuum, in its lowest form found. Molecules are chosen to fill series, and some have never been made.", "series": ["The ions of MH2, in the gas", "The ions of AsHX, in the gas", "The ions of AsX2, in the gas", "The ions of AsHₙ, in the gas", "The ions of AsH₂₋ₙMeₙ, in the gas", "The ions of AsH₂₋ₙEtₙ, in the gas", "The ions of AsH₂₋ₙ(CF3)ₙ, in the gas", "The ions of AsH₂₋ₙ(vinyl)ₙ, in the gas", "The ions of AsH₂₋ₙ(SiH3)ₙ, in the gas", "The ions of AsH₂₋ₙFₙ, in the gas", "The ions of AsH₂₋ₙClₙ, in the gas", "The ions of AsH₂₋ₙBrₙ, in the gas", "The ions of AsH₂₋ₙIₙ, in the gas", "The ions of AsH₂₋ₙ(NH2)ₙ, in the gas", "The ions of AsH₂₋ₙ(NMe2)ₙ, in the gas", "The ions of AsH₂₋ₙ(OH)ₙ, in the gas", "The ions of AsH₂₋ₙ(OMe)ₙ, in the gas"], "method": {"structure": "The lowest form found of the neutral, a doublet, from starts that the learned potential OrbMol-v2 proposed. It was relaxed in ωB97X-D3(BJ), in PySCF.", "cross_section": "The binary-encounter-Bethe (BEB) model of Kim and Rudd (Phys. Rev. A 50, 3954), a formula with no fitted constant, on the binding and kinetic energies of Hartree–Fock orbitals from PySCF 2.15.1. Those are in def2-TZVP. The level with the largest share (95%) of the orbital that ωB97X-D3(BJ)'s ion lacks is moved to ωB97M-V's vertical ionisation energy, as is any that lies above that, and the others keep Hartree–Fock's energies, which are often too deep. The rates depend strongly on those levels, so they're rougher than the peak. It's the total over all the ions that a collision gives, but leaves out excitation followed by autoionisation. Orbitals of like energies are listed together. Atoms beyond Ne have that basis uncontracted, and SBKJC core potentials, after Huo and Kim (Chem. Phys. Lett. 319, 576). Ionisation from those cores is left out.", "on_G₀W₀'s_levels": "The same sum, on ωB97X-D3(BJ)'s orbitals in that basis, with their binding energies from PySCF's G₀W₀ (density-fitted, by analytic continuation), and with no level moved. Each estimates a band of the photoelectron spectrum, without spin–orbit coupling, though beyond about 20 eV a real band often breaks up into satellites. Levels that DFT puts deeper than 40 eV only keep DFT's energies, and are marked so. A level's make-up is Löwdin's, in the free atoms' orbitals. Each spin has levels of its own, which only roughly stand for the ion's multiplets.", "dipole_and_polarisability": "ωB97M-V without its VV10 term, in PySCF, with all electrons in x2c-TZVPPall and diffuse functions. The polarisability is the electronic part alone, from the dipole in small static fields."}, "checks_against_measurements": ["On 13 measured peak cross sections of main-group molecules (etchants, CO2 and halides of Si, Ga, Ge and Sn), BEB on Hartree–Fock's levels is off by a mean of 1.54 Å² (20.6%), and it misses the limits that were set beforehand (20% in values, 50% in their differences, and 85% of those with the right sign). Its mean signed error is -9.8%, and its largest is 3.71 Å². Its differences between related molecules are 38% off, and 10 of the 11 that are clearly not zero have the right sign. On those 13, BEB on G₀W₀'s levels is off by 22.7%, and misses the limits too. On 7 more (alcohols, oxides of nitrogen and C2H2), which are too few to judge, the two are off by 12.5% and 20.6%, or 16.1% and 19.5% with a rough value for SiMe4.", "The rates, and the cross sections away from the peak, aren't checked.", "On 240 measured photoelectron bands up to 20 eV, of 50 small closed-shell molecules with no metal (matched in order), G₀W₀ is off by a mean of 0.24 eV (1.6%) and at most 1.0 eV, which passes the limit of 3% that was set beforehand. On 58 measured first bands of closed shells, many with heavy atoms, G₀W₀ is off by a mean of 0.15 eV (1.3%) and at most 0.5 eV, which passes the limit of 3% that was set beforehand. Radicals' aren't checked.", "On 16 measured polarisabilities (of hydrides, halides, three metallocenes and OsO4), ωB97M-V is off by a mean of 0.31 Å³ (3.6%), which passes the limit of 6% that was set beforehand, as do its trends. It had no case like this one, so this counts as unchecked."], "vertical_ionisation_energy_eV": {"ωB97M-V": 9.3, "PBE0-D3(BJ)": 9.49, "r²SCAN-D4": 9.66, "B2GP-PLYP-D3(BJ)": 9.34, "CCSD(T)": 9.34}, "Hartree–Fock_orbitals_[binding_eV,kinetic_eV,electrons]": [[9.7, 12.7, 1, "moved to the ionisation energy"], [10.8, 13.3, 1], [11.3, 13.6, 1], [13.4, 14.7, 2], [21.0, 10.2, 1], [22.9, 9.8, 1]], "BEB_cross_section_Å²": {"10 eV": 0.0869, "12 eV": 0.49, "15 eV": 1.41, "20 eV": 2.73, "30 eV": 4.24, "50 eV": 5.05, "70 eV": 4.97, "100 eV": 4.53, "200 eV": 3.27, "500 eV": 1.78, "1000 eV": 1.05}, "its_peak": {"eV": 55, "Å²": 5.07}, "BEB_rate_coefficient_for_Maxwellian_electrons_m³_per_s": {"kT = 2 eV": {"value": 2.4e-16, "with_the_methods'_highest_and_lowest_ionisation_energies": [2.1e-16, 2.4e-16]}, "kT = 3 eV": {"value": 1.8e-15, "with_the_methods'_highest_and_lowest_ionisation_energies": [1.6e-15, 1.8e-15]}, "kT = 5 eV": {"value": 1e-14, "with_the_methods'_highest_and_lowest_ionisation_energies": [9.6e-15, 1e-14]}, "kT = 10 eV": {"value": 4.5e-14, "with_the_methods'_highest_and_lowest_ionisation_energies": [4.3e-14, 4.5e-14]}}, "on_G₀W₀'s_levels": {"G₀W₀_levels_[binding_eV,kinetic_eV,electrons,make-up]": [[9.4, 12.8, 1, "99% As 4p"], [10.9, 13.6, 1, "62% As 4p"], [11.4, 13.9, 1, "62% As 4p, 20% H 1s"], [13.1, 14.9, 2, "53% H 1s, 44% As 4p"], [19.6, 10.1, 1, "65% As 4s, 32% H 1s"], [20.6, 10.0, 1, "70% As 4s, 28% H 1s"]], "BEB_cross_section_Å²": {"10 eV": 0.075, "12 eV": 0.456, "15 eV": 1.39, "20 eV": 2.72, "30 eV": 4.33, "50 eV": 5.16, "70 eV": 5.07, "100 eV": 4.62, "200 eV": 3.33, "500 eV": 1.81, "1000 eV": 1.07}, "its_peak": {"eV": 54, "Å²": 5.18}, "BEB_rate_coefficient_for_Maxwellian_electrons_m³_per_s": {"kT = 2 eV": 2.3e-16, "kT = 3 eV": 1.7e-15, "kT = 5 eV": 1e-14, "kT = 10 eV": 4.5e-14}, "agreement": "Its first level, at 9.38 eV, is 1% above ωB97M-V's vertical ionisation energy without its spin–orbit shift. Its peak is 2% above that on Hartree–Fock's levels, and its rate at kT = 3 eV is 2% below theirs."}, "in_ωB97M-V": {"dipole_moment_D": 0.13, "mean_polarisability_Å³": 5.17}, "atoms_in_ωB97X-D3(BJ)_Å": "As 0.000 0.000 0.000; H -0.352 -0.307 1.447; H 1.234 -0.887 0.071", "run_times": ["ωB97X-D3(BJ) relaxations of a neutral species, with its vibrations, and its single points in four functionals and with spin–orbit coupling, and its ions at that structure, its Hartree–Fock orbitals and its dipole in small fields, in PySCF (3 atoms): 51 s on 4 vCPUs (AMD EPYC).", "ωB97X-D3(BJ) single points of a neutral and its cation, with the neutral's Hartree–Fock orbitals and G0W0 levels, in PySCF (3 atoms): 11 s on 4 vCPUs (AMD EPYC)."]}